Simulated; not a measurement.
{"formula": "V8O15", "space_group": "P-1", "property": "a calculation that gave no result", "of": {"calculation": "a swap", "settings": {"elements": "electronegative"}}, "method": {"name": "a swap, for the crystal as relaxed in r²SCAN+U (U = 1 eV on V)", "program": "dft"}, "notes": ["The remaining notes are on the crystal's structure and ground state.", "r²SCAN+U can choose the wrong magnetic order, or give one to a crystal that really has none."], "caution": "The crystal's structure or ground state is in some doubt; see the notes after the results.", "structure": {"cell": {"a": 5.454, "b": 6.951, "c": 13.314, "alpha": 101.67, "beta": 97.11, "gamma": 107.45}, "sites": [["V", "2i", 0.1757, 0.1786, 0.4471], ["V", "2i", 0.1894, 0.684, 0.4534], ["V", "2i", 0.2137, 0.5128, 0.1913], ["V", "2i", 0.2179, 0.009, 0.1871], ["V", "2i", 0.2606, 0.327, 0.9409], ["V", "2i", 0.2626, 0.8254, 0.9293], ["V", "2i", 0.3052, 0.6372, 0.6774], ["V", "2i", 0.3082, 0.1538, 0.6872], ["O", "2i", 0.005, 0.8719, 0.4193], ["O", "2i", 0.0486, 0.5078, 0.3188], ["O", "2i", 0.073, 0.2168, 0.156], ["O", "2i", 0.0917, 0.8321, 0.0515], ["O", "2i", 0.1211, 0.5179, 0.8907], ["O", "2i", 0.1429, 0.1414, 0.7886], ["O", "2i", 0.1902, 0.8443, 0.6067], ["O", "2i", 0.2072, 0.4609, 0.5211], ["O", "2i", 0.3277, 0.1942, 0.3435], ["O", "2i", 0.352, 0.8173, 0.2447], ["O", "2i", 0.3819, 0.5094, 0.0775], ["O", "2i", 0.3995, 0.1332, 0.9742], ["O", "2i", 0.4261, 0.8255, 0.8175], ["O", "2i", 0.4576, 0.4486, 0.7182], ["O", "2i", 0.4848, 0.1988, 0.5476]], "relaxed_in": "r²SCAN+U (U = 1 eV on V)", "starting_structure": "a calculated one from the Materials Project"}, "ground_state": {"method": "r²SCAN+U", "program": "dft", "energy_above_hull_meV_per_atom": 3, "magnetic_order": "ferromagnetic"}, "notes_on_the_results": {"notes": ["It was stopped before it finished.", "The remaining notes are on the crystal's structure and ground state.", "The crystal comes out as a metal with its U, which suits insulators: a U favours moments, and an order of charges or orbitals that would open a gap can be missed."]}, "run_times": {"this_calculation": ["Choice of a supercell: 1 s on 16 vCPUs (Intel Xeon).", "The learned potential PET-OMat, relaxations of a supercell with an antisite pair (138 atoms, 178 defect positions): 22 min on 16 vCPUs (AMD EPYC).", "r²SCAN+U relaxation in a fixed cell, with its SCF unconverged, 60 runs (138 atoms, 12 k-points, spin-polarised): from 54 min to 4.0 h (7 steps) on 16 vCPUs (AMD EPYC), summing to 120 h.", "r²SCAN+U relaxation in a fixed cell, unconverged, 17 runs (138 atoms, 12 k-points, spin-polarised): from 76 min to 2.4 h (both of those: 60 steps) on 16 vCPUs (AMD EPYC), summing to 27 h.", "r²SCAN+U relaxation in a fixed cell, unfinished, 38 runs (138 atoms, 12 k-points, spin-polarised): 5.1 h each on 16 vCPUs, summing to 195 h.", "r²SCAN+U relaxation in a fixed cell, unconverged, 44 runs (138 atoms, 12 k-points, spin-polarised): from 61 min (62 steps) to 1.9 h (60 steps) on 16 vCPUs (AMD EPYC), summing to 61 h.", "r²SCAN+U single point (46 atoms, 36 k-points, spin-polarised): 86 s on 16 vCPUs (AMD EPYC).", "r²SCAN+U single point (46 atoms, 360 k-points, spin-polarised): 5.8 min on 32 vCPUs (AMD EPYC).", "r²SCAN+U relaxation in a fixed cell (138 atoms, 12 k-points, spin-polarised, 60 steps): 48 min on 16 vCPUs (AMD EPYC).", "r²SCAN+U relaxation in a fixed cell, 12 runs (138 atoms, 12 k-points, spin-polarised): from 14 min (8 steps) to 76 min (55 steps) on 16 vCPUs (AMD EPYC), summing to 7.0 h.", "r²SCAN+U single point, 3 runs (138 atoms, 12 k-points, spin-polarised): 5.6 to 12 min each on 16 vCPUs, summing to 28 min.", "Together these used 6601 vCPU-hours."]}}